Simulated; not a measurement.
{"formula": "Gd2Pd6Si", "space_group": "R-3m", "property": "relaxed structure and formation energy", "method": {"name": "r²SCAN", "program": "dft", "known_error": "On alloys and other crystals with few anions or none in our tests, it missed measured formation enthalpies by 0.05 eV per atom and volumes by 1.5% on average. Its competing phases and elements may have used any of our builds. Put on one zero, their energies agreed within 0.13 meV per atom in nine of ten, but about one magnetic run in fifty ended in another state."}, "notes": ["A learned potential took the relaxation's first steps, and DFT finished it. No distortion of lower symmetry was looked for, except any that an order of spins or orbitals brings, so the crystal may be unstable against one.", "The hull is built from a list of measured and predicted phases of these elements, in the same method. Most of those were relaxed by a learned potential and then loosely by DFT, which in a few left the potential's cell as it was.", "In our tests the cohesive energies of 22 transition metals missed by 0.4 eV per atom on average, and a compound carries its elements' errors in proportion.", "The states at the Fermi level are averaged over about 0.1 eV.", "Our list of phases has no other structure of this formula, so none was compared.", "r²SCAN can choose the wrong magnetic order in a metal."], "caution": "Some of these results are doubtful; see the notes after them.", "structure": {"cell": {"a": 5.709, "c": 16.902}, "sites": [["Gd", "6c", 0, 0, 0.2702], ["Pd", "18h", 0.164, 0.836, 0.5664], ["Si", "3a", 0, 0, 0]], "relaxed_in": "r²SCAN", "before_relaxation": {"source": "a guess, made by putting other elements into another crystal's structure, and relaxing or resizing it with learned potentials", "space_group": "R-3m", "cell": {"a": 5.738, "c": 16.801}, "sites": [["Gd", "6c", 0, 0, 0.2682], ["Pd", "18h", 0.1636, 0.8364, 0.5669], ["Si", "3a", 0, 0, 0]]}}, "values": {"formation_energy_eV_per_atom": -0.892, "energy_above_hull_meV_per_atom": 0, "cohesive_energy_eV_per_atom": 5.04, "band_gap_eV": 0.0, "states_at_fermi_level_per_eV_per_atom": 0.32, "unenhanced_sommerfeld_coefficient_mJ_per_K2_per_mol_of_atoms": 0.76, "density_g_per_cm3": 10.25, "volume_Å3_per_atom": 17.67, "magnetic_order": "ferromagnetic", "kind_of_order_is_decided_in_this_method": false, "net_moment_μB_per_formula_unit": 14.3, "dimensions_of_bonding": 3, "is_polar": false, "nearest_neighbours_Å": {"Pd–Si": 2.38, "Gd–Pd": 2.92}, "neighbours": {"Gd": "12 Pd (6 at 2.92, 3 at 3.20 and 3 at 3.32 Å)", "Pd": "1 Si at 2.38 Å, 6 Pd (2 at 2.77, 2 at 2.81 and 2 at 2.90 Å) and 4 Gd (2 at 2.92, 1 at 3.20 and 1 at 3.32 Å)", "Si": "6 Pd at 2.38 Å"}, "shortest_distances_of_other_pairs_Å": {"Gd–Si": 3.46, "Gd–Gd": 3.93}, "lowest_mixture_of_other_formulas": [{"formula": "GdPd3", "space_group": "Pm-3m", "share_of_atoms": 0.492, "formation_energy_eV_per_atom": -0.851, "structure_is_from": "the Materials Project"}, {"formula": "Gd2Pd5Si2", "space_group": "P4/mmm", "share_of_atoms": 0.393, "formation_energy_eV_per_atom": -0.937, "structure_is_by_analogy": true}, {"formula": "Gd3Pd20Si6", "space_group": "Fm-3m", "share_of_atoms": 0.115, "formation_energy_eV_per_atom": -0.818, "structure_is_by_analogy": true}], "energy_above_that_mixture_meV_per_atom": -11}, "notes_on_the_results": {"notes": ["Another state ties with parallel spins, which are shown by convention.", "The formation energy is relative to ferromagnetic hcp Gd, fcc Pd (ferromagnetic in r²SCAN, unlike the real metal; the moments lower that metal by about 10 meV per Pd atom) and diamond Si.", "The relaxed crystal is itself among the listed phases, one built by analogy with a form of Ca₂Pd₆Si.", "The magnetic order is undecided, since the lowest states are too close to rank with confidence."]}, "run_times": {"relaxation_and_ground_state": ["The learned potential PET-OMat, first guess at the structure, which DFT may not use (9 atoms): 11 s on 4 vCPUs (AMD EPYC).", "r²SCAN single point, 3 runs (9 atoms, spin-polarised): from 6 s (4×4×4 k-mesh) to 13 s (6×6×6 k-mesh, light settings) on 4 vCPUs (AMD EPYC), summing to 29 s.", "r²SCAN single point, 8 runs (spin-polarised): from 9 s (18 atoms, 108 k-points, light settings) to 24 s (9 atoms, 675 k-points) on 16 vCPUs, summing to 1.9 min.", "r²SCAN relaxation (9 atoms, 245 k-points, spin-polarised, 5 steps): 16 s on 16 vCPUs (Intel Xeon).", "r²SCAN single point with band energies (9 atoms, 675 k-points, bands at 165 k-points, spin-polarised): 30 s on 16 vCPUs (Intel Xeon).", "Together these used 45 vCPU-minutes."]}}